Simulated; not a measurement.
{"formula": "Cs2NiP2S6", "space_group": "P2_1/c", "property": "altermagnetism and spin splitting", "method": {"name": "r²SCAN+rVV10", "program": "dft", "known_error": "Its classing of a given order agreed with a second analysis for all 137 antiferromagnets in our tests, so it is as sure as the calculated order and structure."}, "notes": ["The remaining notes are on the crystal's structure and ground state.", "Without a U, the gap in r²SCAN+rVV10 of a compound with moments on an open d shell can be several times too narrow.", "r²SCAN+rVV10 can choose the wrong magnetic order, or give one to a crystal that really has none."], "structure": {"cell": {"a": 5.913, "b": 12.642, "c": 9.361, "beta": 125.67}, "sites": [["Cs", "4e", 0.2935, 0.1722, 0.5298], ["Ni", "2a", 0, 0, 0], ["P", "4e", 0.3306, 0.539, 0.3783], ["S", "4e", 0.0196, 0.0689, 0.7619], ["S", "4e", 0.2068, 0.658, 0.4628], ["S", "4e", 0.4827, 0.0757, 0.2386]], "relaxed_in": "r²SCAN+rVV10", "starting_structure": "a measured one from the Crystallography Open Database"}, "values": {"is_altermagnet": false, "largest_spin_moment_within_a_sphere_μB": 1.45, "best_other_order_less_best_altermagnet_meV_per_magnetic_atom": -1.1}, "ground_state": {"method": "r²SCAN+rVV10", "program": "dft", "energy_above_hull_meV_per_atom": 0, "magnetic_order": "antiferromagnetic"}, "notes_on_the_results": {"notes": ["In the calculated order, spins are opposed in all of the Ni–Ni pairs at 5.91 Å and in all at 7.62 Å. The real crystal's pattern can be another.", "It isn't an altermagnet, since a translation takes one spin's atoms to the other's, which makes the two spins' bands the same at every k-point. Of the orders that were searched, the best altermagnet lies 1.1 meV per Ni higher. That compares the best order of each sort on the structure and k-points of the search's rougher runs, and so leaves out what each gains by relaxing."]}}